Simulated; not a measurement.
{"formula": "Cs2NaFeF6", "space_group": "R-3m", "property": "electric field gradients and quadrupole couplings", "method": {"name": "r²SCAN+U (U = 2.5 eV on Fe)", "program": "dft", "known_error": "In our tests on 74 crystals, none a known magnet or with a U, 83 quadrupole couplings lay typically 10% from the measured ones, but small ones can be far off, and in four salts with nearly degenerate d orbitals Fe's Mössbauer splittings were mostly 1.6 to 3 times too large."}, "notes": ["The gradients are for atoms at rest. Vzz is the tensor's principal value of largest size. A coupling is the size of eQVzz/h, for the isotope's tabulated quadrupole moment Q (Stone, IAEA, INDC(NDS)-0833, 2021). A site's number counts its element's sites in the structure's order.", "The gradients are those of the magnetic state, whose order, uneven filling of the orbitals or slight distortion can give a site a gradient or an asymmetry that the structure's symmetry forbids. Where it makes a site's atoms differ, the largest is given. An NQR line leaves out the hyperfine field of that order, which would split it.", "The remaining notes are on the crystal's structure and ground state.", "In our tests on five chlorides and bromides, the gap in r²SCAN with a U was up to 1.5 eV too narrow. We have tested no fluoride, whose gap may be several eV too narrow.", "r²SCAN+U can choose the wrong magnetic order, or give one to a crystal that really has none."], "caution": "The crystal's structure or ground state is in some doubt; see the notes after the results.", "structure": {"cell": {"a": 6.259, "c": 30.426}, "sites": [["Cs", "6c", 0, 0, 0.1277], ["Cs", "6c", 0, 0, 0.2823], ["Na", "6c", 0, 0, 0.4034], ["Fe", "3a", 0, 0, 0], ["Fe", "3b", 0, 0, 0.5], ["F", "18h", 0.1433, 0.8567, 0.4614], ["F", "18h", 0.1483, 0.8517, 0.0365]], "relaxed_in": "r²SCAN+U (U = 2.5 eV on Fe)", "starting_structure": "a measured one from the Crystallography Open Database"}, "values": {"sites": {"Cs1": {"Vzz_1e21_V_per_m2": 0.63, "asymmetry": 0.0, "isotope": "133Cs", "quadrupole_coupling_size_MHz": 0.052, "highest_NQR_line_MHz": 0.011}, "Cs2": {"Vzz_1e21_V_per_m2": 2.26, "asymmetry": 0.0, "isotope": "133Cs", "quadrupole_coupling_size_MHz": 0.187, "highest_NQR_line_MHz": 0.04}, "Na": {"Vzz_1e21_V_per_m2": 0.067, "asymmetry": 0.0, "Vzz_axis": "along c", "isotope": "23Na", "quadrupole_coupling_size_MHz": 0.169, "highest_NQR_line_MHz": 0.085}, "Fe1": {"Vzz_1e21_V_per_m2": 0.64, "asymmetry": 0.0}, "Fe2": {"Vzz_1e21_V_per_m2": -1.41, "asymmetry": 0.0}, "F1": {"Vzz_1e21_V_per_m2": 5.94, "asymmetry": 0.14}, "F2": {"Vzz_1e21_V_per_m2": 6.45, "asymmetry": 0.02}}}, "ground_state": {"method": "r²SCAN+U", "program": "dft", "energy_above_hull_meV_per_atom": 0, "magnetic_order": "ferrimagnetic", "kind_of_order_is_decided_in_this_method": false}, "notes_on_the_results": {"notes": ["The remaining notes are on the crystal's structure and ground state.", "The magnetic order is undecided, since the lowest states are too close to rank with confidence. Its opposed Fe moments are equal, as in an antiferromagnet, and it counts as ferrimagnetic only because no symmetry relates their sites."]}, "run_times": {"this_property": ["r²SCAN+U single point with electric field gradients (20 atoms, 108 k-points, spin-polarised): 25 s on 16 vCPUs (AMD EPYC)."]}}